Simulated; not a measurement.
{"formula": "AgRh2S4", "space_group": "Fd-3m", "property": "band gap", "method": {"name": "HSE06, without phonons or spin–orbit coupling", "program": "dft", "known_error": "In our tests HSE06 closed several narrow gaps, of up to 0.3 eV, and an optical one of 0.75 eV. A zero can also be false where the real crystal has a lower symmetry."}, "notes": ["The calculation keeps the crystal's symmetry, so it could miss a gap that needs orbitals or charges to order, or atoms to pair."], "values": {"band_gap_eV": 0.0}, "structure": {"origin_choice": 2, "cell": {"a": 10.089}, "sites": [["Ag", "8a", 0.125, 0.125, 0.125], ["Rh", "16d", 0.5, 0.5, 0.5], ["S", "32e", 0.2658, 0.2658, 0.2658]], "relaxed_in": "r²SCAN", "starting_structure": "a calculated one, made by putting other elements into a structure from the Materials Project or the Crystallography Open Database and relaxing it with the learned potential PET-OMat"}, "ground_state": {"method": "r²SCAN", "program": "dft", "energy_above_hull_meV_per_atom": 17, "band_gap_eV": 0.0, "magnetic_order": "none"}, "run_times": {"this_property": ["HSE06 single point with band energies (14 atoms, 4×4×4 k-mesh, bands at 2 k-points): 47 s on 16 vCPUs (AMD EPYC).", "HSE06 single point (14 atoms, 4×4×4 k-mesh): 24 s on 16 vCPUs (AMD EPYC).", "Together these used 19 vCPU-minutes."]}}